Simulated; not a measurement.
{"formula": "Pb4MgSe5", "space_group": "R-3m", "property": "effective masses", "method": {"name": "r²SCAN+rVV10 without spin–orbit coupling or phonons, as the bare bands' conductivity masses, averaged over each edge's carriers at 300 K", "program": "The DFT code and BoltzTraP2 26.3.1", "known_error": "In our tests on two lead chalcogenides, of whose gaps spin–orbit coupling takes much, masses without it were about four times the measured ones or more."}, "notes": ["A carrier's mass is the harmonic mean over directions.", "The distance to the next band is the least at one k-point, among the states within 0.1 eV of the edge.", "Coordinates of k are in the reciprocal axes of the conventional cell.", "The remaining notes are on the crystal's structure and ground state.", "The ground state's two gaps alone don't show whether spin–orbit coupling has inverted the bands.", "Without spin–orbit coupling, the gap in r²SCAN+rVV10 of a compound of Pb, Bi or Po can be far wider than the real one, as it is in PbTe and Bi₂Te₃.", "With spin–orbit coupling a gap in r²SCAN+rVV10 is usually too narrow, unless the bands are inverted, so it needn't be nearer the real one than the gap without."], "caution": "Some of these results are doubtful; see the notes after them.", "values": {"electron_mass_mₑ": 0.25, "electron_masses_by_direction_mₑ": {"in the ab plane": 0.32, "along c": 0.17}, "electron_density_of_states_mass_mₑ": 0.72, "effective_density_of_conduction_states_at_300_K_per_cm3": 1.5e+19, "conduction_bottom_at": "zone-boundary point k = (0.5, 0, 0.5)", "distance_to_the_next_conduction_band_eV": 1.09, "hole_mass_mₑ": 0.18, "hole_masses_by_direction_mₑ": {"in the ab plane": 0.16, "along c": 0.21}, "hole_density_of_states_mass_mₑ": 0.17, "effective_density_of_valence_states_at_300_K_per_cm3": 1.7e+18, "valence_top_at": "Γ", "distance_to_the_next_valence_band_eV": 0.79}, "structure": {"cell": {"a": 4.237, "c": 52.553}, "sites": [["Pb", "6c", 0, 0, 0.2013], ["Pb", "6c", 0, 0, 0.3962], ["Mg", "3a", 0, 0, 0], ["Se", "3b", 0, 0, 0.5], ["Se", "6c", 0, 0, 0.0974], ["Se", "6c", 0, 0, 0.3062]], "relaxed_in": "r²SCAN+rVV10", "starting_structure": "a calculated one from the Alexandria database"}, "ground_state": {"method": "r²SCAN+rVV10", "program": "dft", "energy_above_hull_meV_per_atom": 32, "magnetic_order": "none"}, "notes_on_the_results": {"notes": ["Spin–orbit coupling, which is left out, takes much of HSE06's gap, so the real masses may be far from these, and even several times lighter.", "Spin–orbit coupling may invert these bands, which would make these masses false."]}, "run_times": {"this_property": ["r²SCAN+rVV10 single point with band energies (10 atoms, 100 k-points, bands at 28 k-points): 15 s on 4 vCPUs (Intel Xeon).", "r²SCAN+rVV10 single point with band energies, 5 runs (10 atoms, 100 k-points): from 14 s (bands at 122 k-points) to 48 s (bands at 244 k-points) on 16 vCPUs (Intel Xeon), summing to 2.7 min.", "BoltzTraP2, band interpolation and Boltzmann transport (10 atoms, 3 bands, 617 irreducible k-points): 14 s on 4 vCPUs (AMD EPYC).", "Together these used 45 vCPU-minutes."]}}